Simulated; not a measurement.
{"material": "amorphous HfO₂ on monolayer WSe₂", "family": "amorphous insulators on monolayer channels", "design": {"channel": "WSe2", "host": "Hf", "guest": "Hf", "share": 0.4, "nitrogen": 0}, "what": "one periodic stack of amorphous HfO₂ and monolayer WSe₂, with two interfaces", "formula": "Hf39W12H8O82Se24", "method": "A stack is periodic, with one perfect trigonal prismatic sheet of 12 formula units between the two faces of a film of the insulator. The film was melted and quenched alone by the learned potential PET-MAD, with every mass set to 25 u, and four hydrogens on each face, which extra anions balance (two H₂O in an oxide). Restraints kept it within 21 Å, the anions apart, and each hydrogen on an anion near its face. That potential, with D3's dispersion, laid the sheet on the film and set the stack's height. Then r²SCAN+rVV10 relaxed its atoms for up to about eight steps at Γ, and r²SCAN at one other k-point lined up the sheet and the film's middle by the potentials at their atoms. The insulator's edges are medians over 6 cells of the glass alone, which PET-MAD quenched and r²SCAN relaxed. They are from PBE0 with 1/ε∞ of exact exchange, in one snapshot of PET-MAD's zero-point and 300 K vibrations. The sheet is cut from the 2H crystal, as r²SCAN+rVV10 relaxes that. Its edges are the free sheet's in HSE06, each moved as spin–orbit coupling moves r²SCAN's. The code is our DFT code, but for the crystal, the spin–orbit shifts and the glass's ε∞, which are VASP's.", "check_against_measurements": {"summary": "This method failed its check, against 20 barriers for holes by photoemission on MoS₂ and WS₂ of one or more layers. A change of insulator was 1.31 eV off (root mean square), where 0.5 was allowed and predicting no change gives 1.28. The values were 1.0 eV off, and the worst, one each of TiO₂ and ZnO, 2.5 eV. Three changes of channel on silica were 0.95 eV off, against 0.57. Six conduction edges by internal photoemission were from 0.4 eV too low to 1.4 eV too high. These figures are from before hydrogen was tethered to the anions in the melt. The channel's gap, which the barrier for electrons subtracts, is unchecked, as are the density, the permittivity and the bonds.", "properties": {}}, "caveats": ["The barriers rest on the dipoles of the film's faces, which the potential and the assumed amount of hydrogen set, and the standard errors leave that out. The potential feels no long-range field, and nothing keeps a film unpolarised. So a stack's barriers are for the film's middle, between faces whose own can differ by 2 eV. An insulator that is grown on a sheet may meet it quite differently, and its screening of the sheet's gap isn't included.", "A stack has a gap if r²SCAN gives it over 0.3 eV at its one k-point. The others are averaged in, and the mean is unsound if they are the majority.", "By our own rule, a cell is partly crystallised if its cations' strongest Bragg peak is over half a perfect crystal's. Glassy ones have 0.15 to 0.4 of it, and some lie between.", "The hybrid's gaps of these glasses can miss those of real films by about 2 eV either way. Silica's is 9.9 eV against a measured 8.9 (Afanas'ev and Stesmans, 2000).", "The quick quench leaves defects in some films, such as molecules of water, or silicon with under four anions."], "this_stack": {"electron_barrier_ev": 1.504, "hole_barrier_ev": 2.965, "r2scan_gap_at_one_k_point_ev": 2.301}, "mean_of_all_stacks": {"electron_barrier_ev": 1.555, "hole_barrier_ev": 2.914, "percent_with_a_gap": 100.0}, "partly_crystallised": false, "strongest_bragg_peak_of_the_cations": 0.361, "closest_pair_across_without_hydrogen": {"atoms": "Se–O", "angstrom": 3.07}, "hydrogens_on_no_anion": 0, "quench_ps": 14.1, "structure_from_learned_potential": {"lattice_angstrom": [[11.424, 0.0, 0.0], [-5.712, 9.894, 0.0], [0.0, 0.0, 24.703]], "sites_fractional": [["W", 0.1783, 0.6801, 0.0606], ["Se", 0.8433, 0.3457, 0.9925], ["Se", 0.843, 0.3458, 0.1274], ["W", 0.344, 0.0136, 0.0603], ["Se", 0.0116, 0.6795, 0.9938], ["Se", 0.0099, 0.6795, 0.1272], ["W", 0.1769, 0.1795, 0.0596], ["Se", 0.844, 0.8466, 0.9924], ["Se", 0.8436, 0.8466, 0.127], ["W", 0.3437, 0.5124, 0.0601], ["Se", 0.0099, 0.1792, 0.9922], ["Se", 0.0102, 0.1791, 0.1271], ["W", 0.5107, 0.8474, 0.0603], ["Se", 0.1771, 0.5123, 0.9934], ["Se", 0.1765, 0.5122, 0.1272], ["W", 0.51, 0.3461, 0.0596], ["Se", 0.1773, 0.0127, 0.9926], ["Se", 0.177, 0.0135, 0.1273], ["W", 0.6775, 0.68, 0.0597], ["Se", 0.3435, 0.3467, 0.9925], ["Se", 0.3435, 0.3452, 0.1268], ["W", 0.8434, 0.013, 0.0597], ["Se", 0.5102, 0.6801, 0.9929], ["Se", 0.5111, 0.6801, 0.1267], ["W", 0.6768, 0.1792, 0.0599], ["Se", 0.3447, 0.8475, 0.9936], ["Se", 0.3441, 0.8471, 0.1278], ["W", 0.8428, 0.5118, 0.06], ["Se", 0.5105, 0.1797, 0.9926], ["Se", 0.5107, 0.1804, 0.1274], ["W", 0.0106, 0.8471, 0.0601], ["Se", 0.6771, 0.513, 0.9926], ["Se", 0.6762, 0.5126, 0.127], ["W", 0.0092, 0.3452, 0.06], ["Se", 0.6765, 0.0125, 0.9927], ["Se", 0.6774, 0.0135, 0.1273], ["Hf", 0.676, 0.7347, 0.7285], ["O", 0.4173, 0.1272, 0.6719], ["Hf", 0.0254, 0.0606, 0.5105], ["Hf", 0.6699, 0.025, 0.8135], ["O", 0.7251, 0.2457, 0.8271], ["O", 0.0191, 0.0753, 0.6988], ["O", 0.3438, 0.8919, 0.4792], ["O", 0.102, 0.8645, 0.3828], ["O", 0.2329, 0.1846, 0.5596], ["Hf", 0.4377, 0.7544, 0.643], ["Hf", 0.5431, 0.0276, 0.5083], ["O", 0.8669, 0.2243, 0.3834], ["O", 0.3959, 0.4114, 0.7569], ["O", 0.4388, 0.1528, 0.5139], ["O", 0.5616, 0.3535, 0.6246], ["Hf", 0.0051, 0.8744, 0.681], ["O", 0.7144, 0.2121, 0.5136], ["Hf", 0.8276, 0.0139, 0.382], ["O", 0.6744, 0.9899, 0.3307], ["O", 0.7751, 0.4552, 0.4935], ["O", 0.8847, 0.8528, 0.5322], ["Hf", 0.8084, 0.652, 0.5063], ["Hf", 0.7849, 0.5185, 0.6492], ["Hf", 0.3586, 0.9757, 0.7349], ["Hf", 0.5438, 0.2344, 0.8333], ["O", 0.2277, 0.7033, 0.8828], ["O", 0.3815, 0.1657, 0.4086], ["Hf", 0.3288, 0.0785, 0.5923], ["O", 0.4151, 0.9106, 0.6693], ["O", 0.483, 0.6851, 0.7169], ["O", 0.4054, 0.6796, 0.3209], ["O", 0.944, 0.0578, 0.5899], ["Hf", 0.353, 0.2673, 0.4786], ["O", 0.3673, 0.545, 0.6329], ["O", 0.7307, 0.9244, 0.7561], ["Hf", 0.5241, 0.3277, 0.362], ["O", 0.0198, 0.1187, 0.3624], ["O", 0.7508, 0.8179, 0.3756], ["O", 0.5013, 0.05, 0.8609], ["O", 0.479, 0.4145, 0.4282], ["O", 0.6299, 0.9125, 0.5252], ["O", 0.3344, 0.3226, 0.6602], ["O", 0.0771, 0.3059, 0.5742], ["Hf", 0.0707, 0.3004, 0.3913], ["O", 0.0292, 0.7109, 0.4853], ["O", 0.5373, 0.1004, 0.5871], ["O", 0.2957, 0.8023, 0.7769], ["O", 0.5794, 0.7058, 0.5895], ["O", 0.8025, 0.6409, 0.4217], ["Hf", 0.3454, 0.6901, 0.8283], ["O", 0.6325, 0.544, 0.6891], ["O", 0.8506, 0.1893, 0.756], ["Hf", 0.3492, 0.4709, 0.3112], ["O", 0.1084, 0.6134, 0.3812], ["O", 0.3378, 0.2858, 0.3179], ["O", 0.2373, 0.6412, 0.6735], ["Hf", 0.1278, 0.651, 0.733], ["O", 0.1475, 0.8461, 0.7194], ["Hf", 0.9819, 0.3863, 0.6234], ["O", 0.3819, 0.7646, 0.5654], ["O", 0.3737, 0.5444, 0.8607], ["O", 0.0939, 0.5394, 0.5643], ["O", 0.6096, 0.0922, 0.43], ["Hf", 0.481, 0.4791, 0.8288], ["Hf", 0.7556, 0.8897, 0.5824], ["O", 0.8752, 0.7585, 0.7481], ["O", 0.1658, 0.2728, 0.4663], ["Hf", 0.1597, 0.4328, 0.5114], ["O", 0.545, 0.5194, 0.3355], ["O", 0.4935, 0.7181, 0.4276], ["Hf", 0.1979, 0.7336, 0.5332], ["O", 0.265, 0.6322, 0.4778], ["O", 0.7059, 0.3653, 0.3901], ["O", 0.8809, 0.685, 0.8783], ["Hf", 0.6218, 0.6421, 0.4045], ["O", 0.6386, 0.6612, 0.4893], ["O", 0.8203, 0.1987, 0.6495], ["O", 0.8139, 0.3976, 0.5987], ["O", 0.3615, 0.4954, 0.233], ["O", 0.4841, 0.3395, 0.8754], ["O", 0.8017, 0.0568, 0.8705], ["O", 0.663, 0.422, 0.7906], ["O", 0.9459, 0.5474, 0.7856], ["O", 0.8037, 0.8484, 0.6624], ["O", 0.5257, 0.1795, 0.3174], ["O", 0.1054, 0.3429, 0.6763], ["Hf", 0.6058, 0.1047, 0.662], ["O", 0.9423, 0.7016, 0.6431], ["Hf", 0.4977, 0.4924, 0.5964], ["Hf", 0.2659, 0.9727, 0.4262], ["O", 0.415, 0.1709, 0.7711], ["O", 0.1673, 0.0342, 0.4744], ["Hf", 0.1334, 0.1968, 0.6313], ["O", 0.7184, 0.5683, 0.579], ["O", 0.5001, 0.3867, 0.5318], ["O", 0.89, 0.052, 0.4612], ["O", 0.3639, 0.8837, 0.3725], ["O", 0.5666, 0.0542, 0.7452], ["O", 0.5295, 0.8409, 0.8344], ["O", 0.9536, 0.4824, 0.69], ["O", 0.1294, 0.3588, 0.3085], ["Hf", 0.8201, 0.3474, 0.7588], ["Hf", 0.8204, 0.6201, 0.806], ["Hf", 0.4892, 0.322, 0.7061], ["O", 0.65, 0.6466, 0.8048], ["O", 0.6517, 0.9477, 0.6444], ["Hf", 0.8407, 0.0589, 0.6979], ["Hf", 0.7946, 0.3014, 0.4409], ["O", 0.1592, 0.0272, 0.6391], ["O", 0.0062, 0.3849, 0.4577], ["Hf", 0.546, 0.0408, 0.3538], ["Hf", 0.3054, 0.6791, 0.3939], ["Hf", 0.4773, 0.6973, 0.5095], ["O", 0.2617, 0.4813, 0.3855], ["Hf", 0.9933, 0.6828, 0.4062], ["O", 0.3631, 0.4991, 0.5303], ["O", 0.2115, 0.5451, 0.7699], ["Hf", 0.6426, 0.3295, 0.549], ["O", 0.2279, 0.8895, 0.5759], ["Hf", 0.2901, 0.4817, 0.7062], ["O", 0.6797, 0.311, 0.7012], ["H", 0.2578, 0.198, 0.3189], ["H", 0.0789, 0.2925, 0.2812], ["H", 0.3749, 0.5716, 0.2119], ["H", 0.4898, 0.7585, 0.311], ["H", 0.953, 0.6887, 0.8999], ["H", 0.4334, 0.9689, 0.8781], ["H", 0.1994, 0.6446, 0.9139], ["H", 0.8821, 0.1412, 0.8775]]}, "structure_after_r2scan": {"lattice_angstrom": [[11.424, 0.0, 0.0], [-5.712, 9.894, 0.0], [0.0, 0.0, 24.703]], "sites_fractional": [["W", 0.2008, 0.7026, 0.0597], ["Se", 0.8657, 0.3675, 0.9915], ["Se", 0.8655, 0.3678, 0.1272], ["W", 0.3665, 0.0351, 0.0595], ["Se", 0.0336, 0.7016, 0.9927], ["Se", 0.0325, 0.7016, 0.1269], ["W", 0.1998, 0.2016, 0.059], ["Se", 0.8659, 0.8683, 0.9913], ["Se", 0.866, 0.8679, 0.127], ["W", 0.3674, 0.5341, 0.0597], ["Se", 0.0319, 0.2008, 0.9916], ["Se", 0.033, 0.2009, 0.1269], ["W", 0.5335, 0.8683, 0.0599], ["Se", 0.1997, 0.5333, 0.9929], ["Se", 0.1989, 0.5344, 0.1265], ["W", 0.5325, 0.3679, 0.0589], ["Se", 0.1999, 0.0347, 0.9915], ["Se", 0.1995, 0.0352, 0.1269], ["W", 0.6999, 0.7016, 0.0592], ["Se", 0.366, 0.3685, 0.9913], ["Se", 0.3665, 0.3664, 0.1267], ["W", 0.8656, 0.0341, 0.0593], ["Se", 0.5329, 0.7016, 0.9917], ["Se", 0.5337, 0.7012, 0.1273], ["W", 0.6996, 0.201, 0.0595], ["Se", 0.3682, 0.8695, 0.9924], ["Se", 0.3668, 0.8689, 0.1275], ["W", 0.8656, 0.534, 0.0593], ["Se", 0.5334, 0.2013, 0.9916], ["Se", 0.5331, 0.2019, 0.1269], ["W", 0.0326, 0.8687, 0.0593], ["Se", 0.6992, 0.5346, 0.9914], ["Se", 0.699, 0.5343, 0.1268], ["W", 0.0313, 0.3668, 0.0595], ["Se", 0.6987, 0.034, 0.9919], ["Se", 0.7, 0.035, 0.1274], ["Hf", 0.6713, 0.7289, 0.729], ["O", 0.4122, 0.1199, 0.6724], ["Hf", 0.0179, 0.0551, 0.5108], ["Hf", 0.6651, 0.0186, 0.8128], ["O", 0.7175, 0.2358, 0.8266], ["O", 0.0144, 0.0683, 0.6988], ["O", 0.3361, 0.8828, 0.4788], ["O", 0.0944, 0.8578, 0.3833], ["O", 0.2282, 0.1805, 0.5598], ["Hf", 0.4314, 0.7475, 0.6435], ["Hf", 0.5354, 0.0205, 0.5086], ["O", 0.8603, 0.22, 0.3838], ["O", 0.3919, 0.4054, 0.7571], ["O", 0.4313, 0.1448, 0.5145], ["O", 0.5535, 0.3439, 0.6242], ["Hf", 0.9999, 0.8676, 0.6805], ["O", 0.7068, 0.2047, 0.5142], ["Hf", 0.8199, 0.0104, 0.3821], ["O", 0.6671, 0.9881, 0.3304], ["O", 0.7701, 0.4491, 0.4937], ["O", 0.8771, 0.8465, 0.5318], ["Hf", 0.8007, 0.6457, 0.5065], ["Hf", 0.7799, 0.5134, 0.6495], ["Hf", 0.354, 0.9694, 0.7355], ["Hf", 0.5382, 0.2277, 0.8352], ["O", 0.2341, 0.7135, 0.8832], ["O", 0.3761, 0.1586, 0.4101], ["Hf", 0.324, 0.073, 0.5928], ["O", 0.4086, 0.9031, 0.67], ["O", 0.4783, 0.679, 0.7175], ["O", 0.3948, 0.6737, 0.3219], ["O", 0.9368, 0.0501, 0.5907], ["Hf", 0.3463, 0.2614, 0.4792], ["O", 0.3622, 0.5378, 0.6341], ["O", 0.7267, 0.919, 0.7551], ["Hf", 0.5135, 0.3208, 0.3622], ["O", 0.0123, 0.1138, 0.3627], ["O", 0.7426, 0.8138, 0.3762], ["O", 0.4917, 0.0391, 0.8583], ["O", 0.4701, 0.4085, 0.4287], ["O", 0.6214, 0.9043, 0.5259], ["O", 0.3278, 0.3142, 0.6607], ["O", 0.0687, 0.2971, 0.5742], ["Hf", 0.0641, 0.2958, 0.3916], ["O", 0.0236, 0.7058, 0.485], ["O", 0.5297, 0.0906, 0.5876], ["O", 0.291, 0.7951, 0.7761], ["O", 0.573, 0.6976, 0.5898], ["O", 0.7936, 0.6347, 0.4221], ["Hf", 0.3415, 0.6856, 0.8284], ["O", 0.6257, 0.5367, 0.6885], ["O", 0.8462, 0.1862, 0.7546], ["Hf", 0.3409, 0.4666, 0.3118], ["O", 0.1021, 0.6082, 0.3834], ["O", 0.3251, 0.279, 0.3212], ["O", 0.2315, 0.6333, 0.6736], ["Hf", 0.123, 0.6456, 0.7329], ["O", 0.1431, 0.8408, 0.7191], ["Hf", 0.9757, 0.3799, 0.6238], ["O", 0.3743, 0.7562, 0.5663], ["O", 0.3694, 0.5388, 0.8592], ["O", 0.0879, 0.5324, 0.565], ["O", 0.6037, 0.0836, 0.4307], ["Hf", 0.4779, 0.4744, 0.8287], ["Hf", 0.7481, 0.8827, 0.5829], ["O", 0.8706, 0.7494, 0.7469], ["O", 0.1595, 0.2672, 0.4663], ["Hf", 0.1528, 0.4259, 0.5121], ["O", 0.5372, 0.5128, 0.3359], ["O", 0.486, 0.7117, 0.4285], ["Hf", 0.1916, 0.7266, 0.5334], ["O", 0.2585, 0.6247, 0.4788], ["O", 0.6943, 0.3547, 0.3912], ["O", 0.8874, 0.689, 0.8774], ["Hf", 0.6144, 0.6373, 0.4046], ["O", 0.631, 0.654, 0.4896], ["O", 0.8141, 0.1915, 0.6487], ["O", 0.8073, 0.3911, 0.5991], ["O", 0.3526, 0.4931, 0.2342], ["O", 0.4766, 0.3336, 0.8752], ["O", 0.8011, 0.0484, 0.867], ["O", 0.6622, 0.4174, 0.7932], ["O", 0.9421, 0.5427, 0.7856], ["O", 0.7978, 0.8415, 0.6625], ["O", 0.516, 0.1752, 0.3167], ["O", 0.0992, 0.3359, 0.6765], ["Hf", 0.6008, 0.0981, 0.662], ["O", 0.9375, 0.6967, 0.6414], ["Hf", 0.4908, 0.4845, 0.5968], ["Hf", 0.2578, 0.9658, 0.4268], ["O", 0.4142, 0.1664, 0.7714], ["O", 0.1598, 0.0279, 0.4753], ["Hf", 0.1283, 0.1908, 0.6314], ["O", 0.7117, 0.5599, 0.579], ["O", 0.4952, 0.3809, 0.5315], ["O", 0.8825, 0.047, 0.4617], ["O", 0.3583, 0.8807, 0.3731], ["O", 0.5635, 0.0474, 0.7443], ["O", 0.5265, 0.833, 0.8329], ["O", 0.9472, 0.4776, 0.6895], ["O", 0.1216, 0.3545, 0.3087], ["Hf", 0.814, 0.3427, 0.76], ["Hf", 0.819, 0.617, 0.807], ["Hf", 0.4835, 0.3143, 0.7061], ["O", 0.6479, 0.6414, 0.8046], ["O", 0.6449, 0.9404, 0.6443], ["Hf", 0.8372, 0.0545, 0.6976], ["Hf", 0.7871, 0.2948, 0.4418], ["O", 0.1534, 0.0205, 0.6383], ["O", 0.9992, 0.3781, 0.4587], ["Hf", 0.5395, 0.0388, 0.354], ["Hf", 0.2997, 0.6762, 0.395], ["Hf", 0.4704, 0.6895, 0.5103], ["O", 0.2549, 0.4778, 0.3859], ["Hf", 0.9846, 0.6764, 0.4062], ["O", 0.3558, 0.4912, 0.5316], ["O", 0.2054, 0.539, 0.77], ["Hf", 0.6372, 0.3239, 0.5495], ["O", 0.2253, 0.8841, 0.5757], ["Hf", 0.2841, 0.4744, 0.707], ["O", 0.6748, 0.3072, 0.7018], ["H", 0.2428, 0.1926, 0.3206], ["H", 0.0719, 0.2881, 0.2813], ["H", 0.3178, 0.5345, 0.21], ["H", 0.4722, 0.7511, 0.3061], ["H", 0.9626, 0.7008, 0.8992], ["H", 0.427, 0.9602, 0.878], ["H", 0.2062, 0.6621, 0.9163], ["H", 0.8873, 0.1248, 0.8758]]}, "definitions": "The barrier for holes is the channel's valence edge less the insulator's, and that for electrons is the insulator's conduction edge less the channel's. By our own rule, the glass's valence edge passes over one filled level for every 20 anions, which in oxides usually puts it 0.2 to 0.7 eV under the highest, and with nitrogen can put it further. Its conduction edge passes over up to as many empty levels that are spread over fewer than ten atoms.", "run_times": ["r²SCAN and HSE06 on the channel in our DFT code, 2 runs (3 to 12 atoms): 24 to 45 s each on 16 vCPUs (AMD EPYC, Intel Xeon).", "melt, quench and vibrations of the glass with PET-MAD, 6 runs (99 atoms): 858 to 1,550 s each on 4 vCPUs (AMD EPYC, Intel Xeon).", "r²SCAN relaxation of the glass in our DFT code, 6 runs (99 atoms): 121 to 575 s each on 16 vCPUs (AMD EPYC, Intel Xeon).", "levels of the glass in our DFT code, once with HSE06 and twice with dielectric-dependent PBE0, 6 runs (99 atoms): 457 to 883 s each on 16 vCPUs (AMD EPYC, Intel Xeon).", "melt and quench of the film with PET-MAD, 16 runs (129 atoms): 1,407 to 2,046 s each on 4 vCPUs (AMD EPYC, Intel Xeon).", "relaxation of the sheet on the film with PET-MAD and D3, 16 runs (165 atoms): 352 to 694 s each on 4 vCPUs (AMD EPYC, Intel Xeon).", "r²SCAN+rVV10 relaxation of the stack in our DFT code, 16 runs (165 atoms): 98 to 439 s each on 16 vCPUs (AMD EPYC, Intel Xeon)."]}